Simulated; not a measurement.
{"formula": "C15H15NO5", "space_group": "P-1", "property": "relaxed structure and formation energy", "method": {"name": "r²SCAN+rVV10", "program": "dft", "known_error": "On molecular and organic crystals with hydrogen in our tests, none with a Hubbard U, it put 14 formation energies 0.1 eV per atom below their measured enthalpies, and made volumes 5% too small, on average. Its competing phases and elements may have used any of our builds. Put on one zero, their energies agreed within 0.13 meV per atom in nine of ten, but about one magnetic run in fifty ended in another state."}, "notes": ["The hull is built from a list of measured and predicted phases of these elements, in the same method. Most of those were relaxed by a learned potential and then loosely by DFT, which in a few left the potential's cell as it was.", "The formation energy leaves out zero-point energy, which matters with so much hydrogen, and in our tests those of compounds rich in N–H bonds lay 0.06 to 0.19 eV per atom below their measured enthalpies.", "The cohesive energy is relative to free atoms, and not to free molecules.", "An organic compound can lie far above the hull and still keep, since its bonds change only over high barriers.", "The groups are judged by their atoms' distances, and leave out bonds to metals.", "A label such as C1 counts that element's sites, in the structure's order.", "The formation energy is relative to graphite, H₂ molecules, O₂ molecules and N₂ molecules.", "Our list of phases has no other structure of this formula, so none was compared.", "In a crystal of molecules, the gap in r²SCAN+rVV10 was typically 35 to 45% narrower than by G₀W₀ in our tests."], "structure": {"cell": {"a": 8.46, "b": 8.771, "c": 10.652, "alpha": 113.87, "beta": 90.69, "gamma": 117.5}, "sites": [["C", "2i", 0.0275, 0.3833, 0.3197], ["C", "2i", 0.0425, 0.2258, 0.4561], ["C", "2i", 0.0284, 0.4544, 0.7965], ["C", "2i", 0.0596, 0.7703, 0.6453], ["C", "2i", 0.0625, 0.2547, 0.8823], ["C", "2i", 0.1274, 0.4417, 0.8951], ["C", "2i", 0.1503, 0.2226, 0.9697], ["C", "2i", 0.2105, 0.5281, 0.3878], ["C", "2i", 0.2251, 0.3681, 0.5223], ["C", "2i", 0.2593, 0.9242, 0.7067], ["C", "2i", 0.308, 0.5205, 0.4883], ["C", "2i", 0.2867, 0.6018, 0.0049], ["C", "2i", 0.3091, 0.3823, 0.0757], ["C", "2i", 0.3375, 0.1853, 0.165], ["C", "2i", 0.3737, 0.57, 0.0944], ["H", "2i", 0.0267, 0.8921, 0.5175], ["H", "2i", 0.0601, 0.8646, 0.2005], ["H", "2i", 0.0956, 0.6797, 0.2757], ["H", "2i", 0.1012, 0.0773, 0.9545], ["H", "2i", 0.196, 0.737, 0.8403], ["H", "2i", 0.2162, 0.1557, 0.2081], ["H", "2i", 0.2789, 0.6462, 0.3615], ["H", "2i", 0.302, 0.3615, 0.6002], ["H", "2i", 0.3055, 0.0686, 0.0597], ["H", "2i", 0.3236, 0.9924, 0.467], ["H", "2i", 0.4389, 0.9672, 0.3576], ["H", "2i", 0.4502, 0.6345, 0.5385], ["H", "2i", 0.445, 0.2009, 0.2343], ["H", "2i", 0.4654, 0.8806, 0.0909], ["H", "2i", 0.4942, 0.69, 0.1787], ["O", "2i", 0.3266, 0.9715, 0.37], ["O", "2i", 0.3396, 0.948, 0.8203], ["O", "2i", 0.3372, 0.0208, 0.643], ["O", "2i", 0.3441, 0.7769, 0.017], ["O", "2i", 0.4095, 0.3677, 0.1634], ["N", "2i", 0.0731, 0.6101, 0.7821]], "relaxed_in": "r²SCAN+rVV10", "before_relaxation": {"source": "a measured one from the Crystallography Open Database", "space_group": "P-1", "cell": {"a": 8.724, "b": 8.925, "c": 10.797, "alpha": 111.31, "beta": 93.08, "gamma": 117.5}, "sites": [["C", "2i", 0.0163, 0.3714, 0.3183], ["C", "2i", 0.0311, 0.218, 0.4558], ["C", "2i", 0.0403, 0.4687, 0.8005], ["C", "2i", 0.0692, 0.7775, 0.6458], ["C", "2i", 0.0728, 0.2698, 0.8886], ["C", "2i", 0.1352, 0.4515, 0.8993], ["C", "2i", 0.1572, 0.2358, 0.9753], ["C", "2i", 0.1959, 0.51, 0.3844], ["C", "2i", 0.2094, 0.3539, 0.52], ["C", "2i", 0.2659, 0.9294, 0.7089], ["C", "2i", 0.2902, 0.5003, 0.4847], ["C", "2i", 0.2908, 0.6044, 0.0074], ["C", "2i", 0.3116, 0.388, 0.0799], ["C", "2i", 0.34, 0.1902, 0.1699], ["C", "2i", 0.3752, 0.5697, 0.0965], ["H", "2i", 0.0236, 0.8795, 0.5187], ["H", "2i", 0.0301, 0.8309, 0.1805], ["H", "2i", 0.0645, 0.6404, 0.2605], ["H", "2i", 0.1134, 0.1141, 0.9654], ["H", "2i", 0.1888, 0.7293, 0.834], ["H", "2i", 0.2307, 0.1553, 0.1978], ["H", "2i", 0.252, 0.6092, 0.3608], ["H", "2i", 0.2743, 0.3465, 0.5865], ["H", "2i", 0.3168, 0.0983, 0.0787], ["H", "2i", 0.325, 0.978, 0.4532], ["H", "2i", 0.409, 0.954, 0.352], ["H", "2i", 0.4098, 0.5937, 0.5289], ["H", "2i", 0.427, 0.1965, 0.233], ["H", "2i", 0.4496, 0.855, 0.078], ["H", "2i", 0.4756, 0.6694, 0.1682], ["O", "2i", 0.3152, 0.955, 0.3678], ["O", "2i", 0.3406, 0.9546, 0.824], ["O", "2i", 0.3421, 0.0197, 0.6448], ["O", "2i", 0.3472, 0.7761, 0.0172], ["O", "2i", 0.4081, 0.371, 0.17], ["N", "2i", 0.0824, 0.6196, 0.7849]]}}, "values": {"formation_energy_eV_per_atom": -0.321, "energy_above_hull_meV_per_atom": 184, "cohesive_energy_eV_per_atom": 5.04, "band_gap_eV": 2.25, "gap_is_direct": true, "least_direct_gap_eV": 2.25, "density_g_per_cm3": 1.55, "volume_Å3_per_atom": 8.63, "magnetic_order": "none", "covalent_groups_of_non_metals_per_formula_unit": {"C15H13NO4": 1, "H2O": 1}, "dimensions_of_bonding": 0, "is_polar": false, "nearest_neighbours_Å": {"H–O": 0.98, "H–N": 1.03, "C–H": 1.08, "C–O": 1.25, "C–C": 1.37}, "neighbours": {"C1": "2 C at 1.40 and 1.41 Å and 1 N at 1.41 Å", "C2, C5, C7, C8, C9, C11 and C15": "1 H at 1.08 to 1.09 Å and 2 C at 1.37 to 1.41 Å (C–C–C 119 to 122°)", "C3": "1 H at 1.09 Å, 1 N at 1.31 Å and 1 C at 1.41 Å (N–C–C 126°)", "C4 and C6": "3 C at 1.40 to 1.50 Å", "C10": "2 O at 1.25 and 1.27 Å (124° apart) and 1 C at 1.50 Å", "C12 and C13": "1 O at 1.33 to 1.34 Å and 2 C at 1.38 to 1.43 Å", "C14": "3 H (1 at 1.08 and 2 at 1.09 Å) and 1 O at 1.43 Å", "H1, H2, H3, H4, H6, H7, H8, H9, H12, H13 and H15": "1 C at 1.08 to 1.09 Å", "H5": "1 N at 1.03 Å, facing 1 O at 1.79 Å (N–H···O 135°)", "H10 and H11": "1 O at 0.98 Å, facing 1 O at 1.78 to 1.85 Å (O–H···O 173°)", "H14": "1 O at 1.02 Å, facing 1 O at 1.55 Å (O–H···O 168°)", "O1": "2 H at 0.98 Å (104° apart)", "O2 and O3": "1 C at 1.25 to 1.27 Å", "O4": "1 H at 1.02 Å and 1 C at 1.33 Å", "O5": "2 C at 1.34 and 1.43 Å (118° apart)", "N": "1 H at 1.03 Å and 2 C at 1.31 and 1.41 Å (C–N–C 125°)"}, "lowest_mixture_of_other_formulas": [{"formula": "C", "share_of_atoms": 0.403}, {"formula": "H2O", "space_group": "R-3", "share_of_atoms": 0.333, "formation_energy_eV_per_atom": -1.067, "structure_is_from": "the Materials Project"}, {"formula": "NH3·H2O", "space_group": "Pbca", "share_of_atoms": 0.194, "formation_energy_eV_per_atom": -0.675}, {"formula": "CH4", "space_group": "I-43m", "share_of_atoms": 0.069, "formation_energy_eV_per_atom": -0.258, "structure_is_from": "the Materials Project"}], "energy_above_that_mixture_meV_per_atom": 184}, "measured": ["Measured at 298 K: a = 8.724 Å, b = 8.925 Å, c = 10.797 Å, α = 111.31°, β = 93.08° and γ = 117.50° (Hang et al., Acta Crystallographica E, 2010; COD 2226497). The relaxed volume is 7.1% smaller. In the measured cell, the relaxed fractional coordinates put every atom but H within 0.17 Å of its measured place, and every H within 0.35 Å. A measured place of H is often rough, above all where it was found with X-rays, which hardly see H and put it too near the atom that it is bonded to."], "notes_on_the_results": {"notes": ["DFT reaches this structure both by itself and after a learned potential has taken the relaxation's first steps. No distortion of lower symmetry was looked for, except any that an order of spins or orbitals brings, so the crystal may be unstable against one.", "Its volume ends 7% smaller than in the measured structure from which it began. The calculation leaves out thermal and zero-point expansion.", "The strongest bonds, judged by their lengths, form separate C₁₅H₁₃O₄N and H₂O groups, and the shortest contact between those is H–O at 1.55 Å. That joins two of one kind of part, and not parts of different kinds. Between atoms other than H it is O–O at 2.55 Å.", "No moments survive from a start with parallel spins.", "The band gap is direct, at Γ. The valence bands are as high at a point near k = (−0.02, 0.22, 0.03), to within 0.01 eV. The conduction bands are as low at a point near k = (0.33, 0.07, −0.08), to within 0.01 eV. Here k is in the reciprocal axes of the conventional cell."]}, "run_times": {"relaxation_and_ground_state": ["The learned potential PET-MAD, first guess at the structure, which DFT may not use (72 atoms): 48 s on 4 vCPUs (Intel Xeon).", "r²SCAN+rVV10 single point, 2 runs (72 atoms, 18 k-points, spin-polarised): 13 to 20 s each on 16 vCPUs.", "r²SCAN+rVV10 relaxation, 5 runs (72 atoms): from 25 s (12 k-points, 7 steps) to 70 s (18 k-points, 16 steps) on 16 vCPUs (Intel Xeon), summing to 3.3 min.", "r²SCAN+rVV10 single point with band energies, 2 runs (72 atoms, 3×3×3 k-mesh): 29 s (bands at 37 k-points) and 77 s (bands at 97 k-points) on 16 vCPUs (Intel Xeon).", "Together these used 93 vCPU-minutes."]}}